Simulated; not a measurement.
{"property": "capture of carriers at a defect's level", "host": "wurtzite AlN", "formula": "AlN", "space_group": "P6_3mc", "defect": "an interstitial C", "symbol": "C_i", "level": "(-1/-2)", "method": "Every value is calculated by DFT, and not measured, in our plane-wave PAW DFT code. Each is under its method's name: the screened hybrid HSE06; DD-r²SCAN, which is r²SCAN with a share of 1/ε∞ = 0.236 of unscreened exact exchange; the middle-range hybrid HISS; or plain r²SCAN, whose gap is too narrow. The cell has 160 sites, on r²SCAN's lattice, with one mean-value k-point and smooth cutoffs centred on 480 eV (HSE06 and HISS) and 510 eV (DD-r²SCAN and r²SCAN). Each charge's start came from a search of many sites, shapes and spins in r²SCAN and HSE06. HSE06 relaxed those starts. To find two states that a downhill path joins, one charge's structure is then given the other charge and relaxed. Each method relaxed both states at those spins, and followed each along the line through the minima, with closed shells kept unpolarised. Lower electronic states were searched for at both minima's structures, and not at the other points. The points take a looser SCF tolerance than the default, which moved a test's energy by under 0.2 meV. Where the carrier leaves its orbital on the defect, the difference of the two curves is extended as a straight line. Levels have Kumagai and Oba's correction (Phys. Rev. B 89, 195205), and count from that method's own band edges. The ions beyond the cell are added, as a second vibration that a point charge displaces, to the relaxation energies, Huang–Rhys factors, light, barriers and cross-sections. Cross-sections follow Alkauskas, Yan and Van de Walle (Phys. Rev. B 90, 075202), on each method's anharmonic curves. All take HSE06's electron–phonon coupling with the bands within 26 meV of the edge, uncorrected for the cell's charge, and a point charge's Sommerfeld factor at HSE06's harmonic mean mass. That analysis is by our own code. There is no spin–orbit coupling, dispersion term, vibrational entropy or narrowing of the gap by vibrations.", "lab_check": {"result": "This kind missed most of the marks that were set before it was compared with measurements. Only its levels passed. The figures are HSE06's, mostly for Si, Ge and GaN, and no gate oxide or silicon nitride was checked.", "levels": "Passed in HSE06 and DD-r²SCAN, and missed in the other two. 55 of 57 were found, and missed by 0.13 eV on average (10% of the gap), and by up to 0.67. DD-r²SCAN's missed by 0.13, HISS's by 0.18 and r²SCAN's by 0.28. Differences within a host missed by 0.14 eV, which is 90% of their mean size, though those over 0.2 eV had the right sign in 93% of pairs. The only three in oxides (Ga₂O₃ and ZnO) were all about 0.4 eV too shallow (34 to 71% of their depth). HSE06's gaps of GaN and AlN are 8% too narrow, and the other hybrids' 5 to 16% too wide. Oxides' gaps may be further off.", "relaxation_energies": "Missed. 20 were too large by 0.17 eV on average (53% of the measured mean), as an offset and not a factor, and the other hybrids' were larger still. In GaN about 0.07 eV of that comes from how the measured ones are defined. Changes within a host were good to 28%, and those over 0.1 eV had the right sign in 96% of pairs. Ten phonon energies were 37% too low, largely as they leave out the ions beyond the cell.", "light": "Missed. All 16 energies were too low, by 0.45 eV on average (17%; DD-r²SCAN's missed by 12% and HISS's by 11%) and by up to 1.3 in ZnO, though changes over 0.2 eV within a host all had the right sign. Ten widths in GaN were within 11% on average, but their order was unreliable.", "cross_sections": "Missed badly. 30 of 44 got a value. The 16 that release under three times their relaxation energy were off by a median factor of 10, and by up to 10⁵. The other 14 were off by a median factor of about 6,000, and by up to 10¹⁰ or more, nearly all too low, as were all 7 at attractive centres.", "barriers": "Missed. The cross-sections' own had a value for only 11, which missed by 0.02 eV on average, or as much as their size. Of the 16 classical barriers on the curves, 8 were under 0.1 eV, and the rest were 0.12 to 2.3 eV. So a high barrier or a small cross-section here doesn't show that the real capture is slow."}, "known_error": "A random sample, of 69 levels of 25 defects, was repeated in HSE06 in a cell about twice as large, at one k-point. In gaps over 2 eV the levels moved by 0.3% of the gap on average, the relaxation energies by 1.5% of their mean and the barriers by 5% of theirs. In narrower gaps those were 1.3%, 7% and 27%, the last mostly in a few cases. Cross-sections typically moved under twofold, but at worst by over 10⁵ (in Ge). By the later, fuller set of those repeats, about one in nine distances between the minima, and one in seven Huang–Rhys factors, moved by 10% or more. Searching 26 crossings in all coordinates changed their barriers by about 20% of their mean, and lowered 5 by over 0.1 eV. In a small cell, VASP's HSE06 repeated 172 sums of the two relaxation energies to 0.3% of their mean in the wider gaps, and to 0.5% in the narrower. In one more it ended in another electronic state, and was 55% higher. A barrier that rests on an extended curve is rough. Searching 47 defects again, with three times the random moves, found a state that was over 0.1 eV lower at 5 of their 154 stable charges (3%), all in oxides.", "definitions": "Q is the mass-weighted distance along the straight line from the higher charge's minimum (x = 0) to the lower's (x = 1). A charge's relaxation energy is its energy at the other's structure above its own minimum. Its phonon energy is from the cell's curvature along Q about that minimum, and its Huang–Rhys factor counts the phonons in its relaxation. A barrier on the curves is the least classical energy at which the two states meet, with the carrier at its band's edge. Tunnelling or a crossing off the line can make a real activation energy far lower, and a repulsive centre's field adds to it. Marcus's is (released − λ)²/4λ, for the mean relaxation energy λ, where the two are within twofold. A capture is inverted if it releases more than the final charge's relaxation energy. Light's energies are vertical ones, between the level and that band's edge. They're given where they lie in the gap and both charges keep the carrier on the defect, and don't show that it glows. A width is at half height, for a Gaussian. It takes one vibration along the line for all those in the cell, and so is narrower than they would give wherever soft and stiff ones both take part. A cross-section is for direct capture by many phonons alone, into one final structure, and is the coefficient over √(3kT/m), with the density-of-states mass. It leaves out capture through excited or hydrogen-like states, other vibrations, Auger capture and light, so a real one can be far larger. The carrier is taken to be in its band, though many oxides trap holes by themselves. A host's atom between the sites, with an empty site beside it, has sometimes just swung aside by about 1 Å, with its bonds whole. A small v is a vacancy.", "band_gap_eV": {"HSE06": 5.59, "DD-r²SCAN": 6.65, "HISS": 6.62, "r²SCAN": 4.91}, "level_above_valence_band_eV": {"HSE06": 4.29, "DD-r²SCAN": 4.87, "HISS": 4.83, "r²SCAN": 3.76}, "distance_between_the_minima_u½Å": {"HSE06": 1.23, "DD-r²SCAN": 1.29, "HISS": 1.29, "r²SCAN": 1.24}, "longest_move_of_an_atom_Å": {"HSE06": 0.12, "DD-r²SCAN": 0.12, "HISS": 0.12, "r²SCAN": 0.11}, "part_of_each_relaxation_energy_from_ions_beyond_the_cell_eV": 0.2, "states": [{"charge": -1, "net_spin_μB": 1, "structure_in_HSE06": "One C lies 0.75 Å from a 4-fold site of N, with 1 N at 1.41 Å and 4 Al at 1.83 to 2.11 Å. Of the host's other atoms, these have drawn apart: N–Al from 1.89 to 2.94 Å.", "relaxation_energy_eV": {"HSE06": 0.94, "DD-r²SCAN": 1.0, "HISS": 1.03, "r²SCAN": 0.91}, "phonon_energy_meV": {"HSE06": 66, "DD-r²SCAN": 65, "HISS": 66, "r²SCAN": 64}, "Huang_Rhys_factor": {"HSE06": 13.0, "DD-r²SCAN": 14.0, "HISS": 14.0, "r²SCAN": 13.0}}, {"charge": -2, "net_spin_μB": 0, "structure_in_HSE06": "One C lies 0.77 Å from a 4-fold site of N, with 1 N at 1.52 Å and 4 Al at 1.80 to 2.02 Å. Of the host's other atoms, these have drawn apart: N–Al from 1.89 to 3.00 Å.", "relaxation_energy_eV": {"HSE06": 0.95, "DD-r²SCAN": 1.02, "HISS": 1.04, "r²SCAN": 0.93}, "phonon_energy_meV": {"HSE06": 65, "DD-r²SCAN": 65, "HISS": 66, "r²SCAN": 64}, "Huang_Rhys_factor": {"HSE06": 13.0, "DD-r²SCAN": 14.0, "HISS": 15.0, "r²SCAN": 13.0}}], "electron_capture": {"reaction": "C_i(-1) + e⁻ → C_i(-2)", "centre": "repulsive", "energy_released_eV": {"HSE06": 1.3, "DD-r²SCAN": 1.78, "HISS": 1.78, "r²SCAN": 1.15}, "barrier_on_the_curves_eV": {"HSE06": 0.04, "DD-r²SCAN": 0.15, "HISS": 0.14, "r²SCAN": 0.01}, "Marcus's_barrier_eV": {"HSE06": 0.03, "DD-r²SCAN": 0.15, "HISS": 0.13, "r²SCAN": 0.01}, "emitted_light_eV": {"HSE06": 0.36, "DD-r²SCAN": 0.76, "HISS": 0.74, "r²SCAN": 0.22}, "absorbed_light_that_frees_the_carrier_eV": {"HSE06": 2.25, "DD-r²SCAN": 2.78, "HISS": 2.82, "r²SCAN": 2.06}, "direct_multiphonon_cross_section_at_300_K_cm²": {"HSE06": 8.7e-22, "DD-r²SCAN": 1.2e-22, "HISS": 1.4e-22, "r²SCAN": 1.4e-21}, "its_range_among_the_hybrids_in_decades": 0.9, "in_HSE06": {"coupling_eV_per_u½Å": 0.0004, "coupling_taken_at": "C_i(-2)", "Sommerfeld_factor_at_300_K": 0.0077, "coefficient_at_300_K_cm³_per_s": 1.9e-14, "cross_section_cm²": {"150 K": 2e-22, "450 K": 1.7e-21}, "its_activation_energy_near_300_K_eV": 0.05}}, "hole_capture": {"reaction": "C_i(-2) + h⁺ → C_i(-1)", "centre": "attractive", "energy_released_eV": {"HSE06": 4.29, "DD-r²SCAN": 4.87, "HISS": 4.83, "r²SCAN": 3.76}, "barrier_rests_on_an_extended_curve_in": "HSE06, DD-r²SCAN, HISS and r²SCAN", "barrier_on_the_curves_eV": {"HSE06": "over 2.5", "DD-r²SCAN": "over 2.5", "HISS": "over 2.5", "r²SCAN": "over 2.5"}, "Marcus's_barrier_eV": {"HSE06": "over 2.5", "DD-r²SCAN": "over 2.5", "HISS": "over 2.5", "r²SCAN": 2.19}, "emitted_light_eV": {"HSE06": 3.35, "DD-r²SCAN": 3.87, "HISS": 3.8, "r²SCAN": 2.85}, "its_width_at_0_K_eV": {"HSE06": 0.61, "DD-r²SCAN": 0.62, "HISS": 0.64, "r²SCAN": 0.58}, "absorbed_light_that_frees_the_carrier_eV": {"HSE06": 5.24, "DD-r²SCAN": 5.89, "HISS": 5.88, "r²SCAN": 4.69}, "doubts_on_the_cross_section": "In HSE06 the capture releases over three times its relaxation energy, where one vibration gives far too little, and other routes usually take over. An attractive centre often captures much faster through its hydrogen-like states.", "direct_multiphonon_cross_section_at_300_K_cm²": {"HSE06": "under 1e-24", "DD-r²SCAN": "under 1e-24", "HISS": "under 1e-24", "r²SCAN": "under 1e-24"}, "in_HSE06": {"coupling_eV_per_u½Å": 0.0068, "coupling_taken_at": "C_i(-1)", "Sommerfeld_factor_at_300_K": 32.0}}, "agreement_between_methods": {"the_level_lies": {"in the gap's upper half": "HSE06, DD-r²SCAN, HISS and r²SCAN"}, "the_lower_barrier_on_the_curves_is": {"the electron's": "HSE06, DD-r²SCAN, HISS and r²SCAN"}, "the_electron's_capture_is": {"inverted": "HSE06, DD-r²SCAN, HISS and r²SCAN"}, "the_hole's_capture_is": {"inverted": "HSE06, DD-r²SCAN, HISS and r²SCAN"}, "range_of_λ_among_the_hybrids_as_percent_of_its_mean": 9}, "atoms_in_HSE06": {"orbital_that_takes_the_carrier": "By Löwdin's projections at x = 0.5 and one k-point, which can make like atoms differ, it has 43% on C1 (mostly p) and 24% on N1 (mostly p), and 1% on the half of the atoms that is furthest from the defect.", "bonds_and_near_distances_that_change_most_Å_from_-1_to_-2": ["Al3–C1 2.054 → 1.939", "N1–C1 1.411 → 1.524", "Al4–C1 2.114 → 2.016", "Al4–N2 2.102 → 2.187", "Al2–C1 2.002 → 1.940", "N1–Al3 1.958 → 1.901"], "columns": "atom | place at x = 0, in Å from the defect's middle | move to x = 1, in Å | moments at x = 0 and 1, in μB | Bader charges likewise", "nearest_atoms": ["C1 | 0.00 0.00 0.00 | -0.03 0.03 0.03 | 0.37 0.00 | -1.39 -2.01", "N1 | 0.00 0.88 -1.11 | -0.03 0.10 -0.05 | 0.23 0.00 | -1.91 -1.98", "Al1 | -0.06 -1.83 0.04 | 0.04 0.06 -0.01 | 0.05 0.00 | 2.44 2.44", "Al2 | 1.55 1.27 -0.04 | -0.04 -0.06 -0.03 | 0.04 0.00 | 2.49 2.49", "Al3 | -1.62 1.26 -0.08 | 0.06 -0.05 0.01 | 0.07 0.00 | 2.49 2.49", "Al4 | 0.01 0.26 2.10 | -0.04 0.01 -0.07 | 0.03 0.00 | 2.49 2.49", "N2 | -0.02 0.28 4.20 | -0.01 0.00 0.02 | 0.00 0.00 | -2.46 -2.46"]}, "curves_in_HSE06": {"columns": "x | Q in u½Å | the cell's energy in eV above its own minimum, of C_i(-1) | of C_i(-2). Brackets mark a point that the curve leaves out, as one charge's electrons are changing their state there or before it, and a dash one that wasn't obtained.", "points": ["-1.75 | -2.15 | 2.608 | (5.323)", "-1.30 | -1.60 | 1.408 | 3.831", "-0.86 | -1.06 | 0.607 | 2.551", "-0.43 | -0.52 | 0.145 | 1.510", "0.00 | 0.00 | 0.000 | 0.748", "0.25 | 0.31 | 0.048 | 0.422", "0.50 | 0.61 | 0.191 | 0.188", "0.75 | 0.92 | 0.425 | 0.047", "1.00 | 1.23 | 0.743 | 0.000", "1.43 | 1.75 | 1.470 | 0.142", "1.88 | 2.31 | (2.479) | 0.603", "2.34 | 2.87 | – | 1.404", "2.82 | 3.46 | – | 2.606"]}, "repeats": {"HSE06_in_72_sites_at_one_k_point": {"level_above_valence_band_eV": 4.29, "distance_u½Å": 1.09, "relaxation_energies_eV": [0.93, 0.93], "barriers_eV": {"electron": 0.04, "hole": "over 2.5"}, "sum_of_that_cell's_own_two_relaxation_energies_at_those_structures_eV": {"HSE06 in our DFT code": 1.334, "HSE06 in VASP 6.6.1, at 600 eV": 1.333, "the RPA on HSE06's orbitals, in our DFT code, for which one k-point is rough, above all in a narrow gap": 1.367}}, "HSE06_in_320_sites_at_one_k_point": {"level_above_valence_band_eV": 4.28, "distance_u½Å": 1.28, "relaxation_energies_eV": [0.94, 0.95], "barriers_eV": {"electron": 0.04, "hole": "over 2.5"}, "cross_sections_at_300_K_cm²": {"electron": 2.5e-20, "hole": "under 1e-24"}}}, "host_crystal": {"primitive_cell_Å": ["3.1071 0.0000 0.0000", "-1.5536 2.6908 0.0000", "0.0000 0.0000 4.9789"], "supercell_matrix": [[-4, 0, 0], [1, -2, 2], [2, 5, 0]], "nearest_image_Å": 12.4, "means_over_directions_in_r²SCAN": {"optical_permittivity": 4.24, "static_permittivity": 8.23, "mean_longitudinal_optical_phonon_meV": 113}, "masses_of_one_band_and_valley_in_HSE06": {"electron": {"density_of_states": 0.3, "harmonic_mean": 0.3}, "hole": {"density_of_states": 1.6, "harmonic_mean": 0.64}}}, "notes_on_the_results": {"notes_with_values_in_HSE06_unless_they_name_another_method": ["This C_i(-1) lies 0.17 eV above the lowest that was found at that charge, and so is metastable. The level between the two charges' lowest states is at 4.46 eV from the valence band's edge."]}, "run_times": ["HSE06 relaxation and search for lower electronic states in our DFT code, 4 runs (161 atoms): 17 to 29 s each on one H200.", "HSE06 in our DFT code: both charges' relaxations, the points of both curves, and the searches for lower electronic states (161 atoms): 128 s on one H100.", "HSE06 relaxation of the perfect supercell, and band edges in the primitive cell, in our DFT code, 3 runs (72 to 320 atoms): 11 to 24 s each on one H200.", "HSE06 electron–phonon couplings with the band edges in our DFT code, 2 runs (161 to 321 atoms): 77 to 261 s each on one H200.", "DD-r²SCAN in our DFT code: both charges' relaxations, the points of both curves, and the searches for lower electronic states (161 atoms): 153 s on one H200.", "DD-r²SCAN relaxation of the perfect supercell, and band edges in the primitive cell, in our DFT code (160 atoms): 17 s on one H200.", "HISS in our DFT code: both charges' relaxations, the points of both curves, and the searches for lower electronic states (161 atoms): 195 s on one H200.", "HISS relaxation of the perfect supercell, and band edges in the primitive cell, in our DFT code (160 atoms): 34 s on one H200.", "r²SCAN in our DFT code: both charges' relaxations, the points of both curves, and the searches for lower electronic states (161 atoms): 430 s on 32 vCPUs (AMD EPYC).", "r²SCAN relaxation of the perfect supercell, and band edges in the primitive cell, in our DFT code (160 atoms): 12 s on one H200.", "HSE06 in our DFT code: both charges' relaxations, the points of both curves, and the searches for lower electronic states, 2 runs (73 to 321 atoms): 117 to 293 s each on one H200.", "two points in the RPA on HSE06's orbitals in our DFT code, in the small cell (73 atoms): 119 s on one H200.", "two points in the RPA on HSE06's orbitals in our DFT code, in the small cell (73 atoms): 81 s on one H100."]}